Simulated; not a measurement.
{"formula": "HfNiIr", "space_group": "Cmcm", "property": "relaxed structure and formation energy", "method": {"name": "r²SCAN", "program": "dft", "known_error": "On alloys and other crystals with few anions or none in our tests, it missed measured formation enthalpies by 0.05 eV per atom and volumes by 1.5% on average. Its competing phases and elements may have used any of our builds. Put on one zero, their energies agreed within 0.13 meV per atom in nine of ten, but about one magnetic run in fifty ended in another state."}, "notes": ["A learned potential took the relaxation's first steps, and DFT finished it. No distortion of lower symmetry was looked for, except any that an order of spins or orbitals brings, so the crystal may be unstable against one.", "The values with spin–orbit coupling rest on a further run, with no atom moved. All the others leave it out.", "The hull is built from a list of measured and predicted phases of these elements, in the same method. Most of those were relaxed by a learned potential and then loosely by DFT, which in a few left the potential's cell as it was.", "In our tests the cohesive energies of 22 transition metals missed by 0.4 eV per atom on average, and a compound carries its elements' errors in proportion.", "The states at the Fermi level are averaged over about 0.1 eV.", "The formation energy is relative to hcp Hf, ferromagnetic fcc Ni and fcc Ir."], "structure": {"cell": {"a": 3.707, "b": 12.152, "c": 3.953}, "sites": [["Hf", "4c", 0, 0.1007, 0.25], ["Ni", "4c", 0, 0.7493, 0.25], ["Ir", "4c", 0, 0.4106, 0.25]], "relaxed_in": "r²SCAN", "before_relaxation": {"source": "a calculated one from the Alexandria database", "space_group": "Cmcm", "cell": {"a": 3.737, "b": 12.265, "c": 3.971}, "sites": [["Hf", "4c", 0, 0.1005, 0.25], ["Ni", "4c", 0, 0.7495, 0.25], ["Ir", "4c", 0, 0.411, 0.25]]}}, "values": {"formation_energy_eV_per_atom": -0.699, "energy_above_hull_meV_per_atom": 65, "cohesive_energy_eV_per_atom": 6.75, "band_gap_eV": 0.0, "states_at_fermi_level_per_eV_per_atom": 0.56, "unenhanced_sommerfeld_coefficient_mJ_per_K2_per_mol_of_atoms": 1.31, "density_g_per_cm3": 16.02, "volume_Å3_per_atom": 14.84, "magnetic_order": "none", "formation_energy_with_spin_orbit_eV_per_atom": -0.698, "band_gap_with_spin_orbit_eV": 0.0, "states_at_fermi_level_with_spin_orbit_per_eV_per_atom": 0.57, "dimensions_of_bonding": 3, "is_polar": false, "nearest_neighbours_Å": {"Hf–Ni": 2.59, "Ni–Ir": 2.7}, "neighbours": {"Hf": "4 Ni (2 at 2.59 and 2 at 2.69 Å), 6 Ir (4 at 2.71 and 2 at 2.96 Å) and 2 Hf at 3.15 Å [cuboctahedron]", "Ni": "4 Hf (2 at 2.59 and 2 at 2.69 Å), 4 Ir (2 at 2.70 and 2 at 2.77 Å) and 4 Ni at 2.71 Å [cuboctahedron]", "Ir": "4 Ni (2 at 2.70 and 2 at 2.77 Å), 6 Hf (4 at 2.71 and 2 at 2.96 Å) and 2 Ir at 2.94 Å [cuboctahedron]"}, "lowest_mixture_of_other_formulas": [{"formula": "HfNi3", "space_group": "P6_3/mmc", "share_of_atoms": 0.444, "formation_energy_eV_per_atom": -0.501}, {"formula": "HfIr2", "space_group": "I4_1/amd", "share_of_atoms": 0.333, "formation_energy_eV_per_atom": -0.923, "structure_is_from": "OQMD"}, {"formula": "HfIr", "space_group": "Cmcm", "share_of_atoms": 0.222, "formation_energy_eV_per_atom": -1.053, "structure_is_by_analogy": true}], "energy_above_that_mixture_meV_per_atom": 65}, "notes_on_the_results": {"notes": ["Another structure of this formula, one built by analogy with a form of ZrNiIr, in space group P6_3/mmc, lies 63 meV per atom below the crystal. That structure has a formation energy of −0.762 eV per atom and 14.7 Å³ per atom, and is listed with 6 atoms in its primitive cell. On its own mesh of k-points, that structure's gap is zero in r²SCAN.", "No lower state came from starting with parallel or opposed spins."]}, "run_times": {"relaxation_and_ground_state": ["The learned potential PET-OMat, first guess at the structure, which DFT may not use (6 atoms): 8 s on 4 vCPUs (AMD EPYC).", "r²SCAN single point, 10 runs: from 13 s (6 atoms, 400 k-points, light settings) to 73 s (12 atoms, 200 k-points, spin-polarised, light settings) on 4 vCPUs (Intel Xeon), summing to 5.5 min.", "r²SCAN single point, 2 runs (12 atoms, spin-polarised, light settings): 22 s (225 k-points) and 49 s (200 k-points) on 16 vCPUs (Intel Xeon).", "r²SCAN relaxation (6 atoms, 400 k-points, 5 steps): 29 s on 4 vCPUs (Intel Xeon).", "r²SCAN relaxation (6 atoms, 972 k-points, 5 steps): 7 s on 16 vCPUs (AMD EPYC).", "r²SCAN single point with band energies (6 atoms, 480 k-points, bands at 375 k-points): 6 s on 16 vCPUs (AMD EPYC).", "r²SCAN single point with density of states (6 atoms, 288 k-points, 2,304-point k-mesh for the density of states): 27 s on 4 vCPUs (Intel Xeon).", "r²SCAN+SOC single point with density of states (6 atoms, 288 k-points, 2,304-point k-mesh for the density of states): 39 s on 16 vCPUs (Intel Xeon).", "Together these used 59 vCPU-minutes."]}}